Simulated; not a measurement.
{"film": "amorphous In–Zn oxide (In:Zn = 1:1)", "defect": "a doubly ionised oxygen vacancy", "series": "Oxygen vacancies in whole cells of amorphous In–Ga–Zn oxides, from film to film", "method": "Plane-wave PAW DFT in our DFT code, at the one k-point (¼, ¼, ¼) and at the film's own fixed lattice. r²SCAN found the structures, with the middle of a smooth cutoff at 330 eV in the searches and then at 540 eV. HSE06, DD-PBE0 and HISS are single points at those structures, at 510 eV. DD-PBE0 has 1/ε∞ = 0.248 of exact exchange, by the film's calculated ε∞, and HISS is a double range-separated hybrid. An even number of electrons was relaxed without spin, and then tested for a lower magnetic state in r²SCAN, but not in the hybrids. \"HSE06, relaxed\" has each structure converged again in HSE06. The search alone was at the k-point (½, ½, ½). A site is named by the metals about its O in the perfect film. A vacancy's site is the O's place that is left over when all O are matched to those by the least movement. The vacancy was relaxed at every O, and again with each near O halfway into it. Further starts came from a learned potential, which relaxed nine hard shakes at every O, and annealed the 16 lowest sites for 16 ps at up to 900 K. The neutral vacancy was relaxed at every O and about the lowest ionised forms, with metals drawn together, but had no anneal of its own, which may raise the level. A neutral form counts only if it keeps its electrons, though one that gives them to the conduction band may lie lower. A minimum or a hop wasn't kept if its atoms that move over 0.5 Å (16 or more, for a neutral form) form a chain across the cell, and so join their own images. A glass can relax for good when it's disturbed. So at low or limiting minima the defect was undone and the film relaxed, and any gain of over 0.05 eV was added back there, and at each minimum that is nearer to that film than to the first. That test can miss a gain, so a low site may still owe some of its depth to one. It can also find a gain that a form hadn't taken, which puts that form too high. A vacancy's O was put back in its own place and in other holes, 24 of them for the lowest sites. A minimum's chain across the cell was counted from the first film. But once the search had ended, up to two refused minima of charge +2 were tested further, if they lay over 0.05 eV under the lowest and had no chain as counted from a film that had relaxed for good. Each was kept if it stayed that low after more tests for a gain, and also after allowing for its change against plain vacancies in a cell four times as large. A gain that those tests found was also added back at any kept minimum that is nearer to its film than to every earlier one. The table's energies are r²SCAN single points at 540 eV on the search's structures. An O's lowest minimum may also be one that the search for hops came upon, and the low sites were searched hardest. The cell's lowest were relaxed again at 540 eV. A linear fit of ours, of the hybrids' energies to interatomic distances, then picked any further minima of charge +2 that a hybrid might put under the lowest, and up to three of those were converged too. One was passed over if it lay in another relaxed film, or if its own or a neighbour's undoing showed a gain in r²SCAN, or by that fit one of over half its depth in a hybrid. No value is the fit's. A formation energy has the Fermi level at the same method's conduction edge, with the atoms at rest, counts O from ½O₂ and H from ½H₂, and has Kumagai and Oba's correction for a charge's images, as the mean over the cell's converged structures at that charge. The level is the Fermi level at which the lowest forms that were found at the two charges tie, wherever they lie in the cell. It's counted from that edge, so one in the gap is negative. Lengths, charges and harmonic wavenumbers are r²SCAN's. In, Ga and Zn count as bonded to O within 2.65, 2.35 and 2.5 Å, and to H within 2.45, 2.2 and 2.25. A bond to O is broken or made if it passes that by 0.15 Å on both sides.", "film's_making": "The film is modelled by 7 cubic, periodic and stoichiometric cells of 162 atoms, with no surface and no hydrogen of their own. A learned potential cooled each from a melt, at 10 K/ps from 1,900 to 700 K, at no pressure. 5 more of this film's cells were dropped for beginning to crystallise. r²SCAN relaxed the cells to zero pressure, though a cube keeps a shear stress of about 1 GPa, and aged them: it put a vacancy (neutral, and +2) or a proton at each O, or a hydride beside each metal atom, relaxed, undid that and relaxed again, and kept any form that was over 0.04 eV lower with no O–O or metal–metal bond. A wider search can still find lower ones. A sputtered or ALD film isn't made so, and its structure may differ.", "known_errors": "In six cells of different compositions, r²SCAN's search for the ionised vacancy went on with more starts at every O, about 65% more hops and a longer anneal at 1,000 K, which lowered the lowest site in two, by 0.05 and 0.15 eV (2 and 10% of the long-range barrier). None of those cells was of lowered density. A minimum that is nearer to several relaxed films than to the first takes the greatest of their gains, which may be too much. At the search's own sites every method takes r²SCAN's gain, which the lowest has in about a third of the cells. Some of a site's depth in a hybrid may be a gain of the film's that r²SCAN lacks. The remaining tests were of defects at single sites in such films. Forms in five compositions were relaxed again in cells eight times as large, in r²SCAN at the lower cutoff and with no new search. Some bare vacancies then gave their electrons to the band, and fell by 0.4 to 1.5 eV (30% of r²SCAN's gap or more), so the small cell can hold forms that a film wouldn't. They were all three neutral ones whose filled level lay within 0.3 eV of the conduction edge, three of 13 from there to 0.7, and seven of nine at +1 within 0.6, but none of 13 deeper forms. With electrons kept at the defect, 39 levels moved by 0.05 eV (root mean square; 4% of that gap), and 81 formation energies by 0.06, but 20 others, in which more than five atoms move over 0.5 Å, by 0.18 (15%). At the same structures, 16 r²SCAN levels differed in VASP by 0.04 eV, and 40 formation energies by 0.07 (root mean squares; 3 and 5% of the gap). From each method's conduction edge, 29 levels lay on average 0.57 eV higher in r²SCAN than in the RPA with G₀W₀'s edge, and 0.40 higher in HSE06 (19 and 14% of G₀W₀'s gap). DD-PBE0's and HISS's differed from the RPA's by 2 and 5% of it (root mean squares), though their gaps are 17% wider.", "lab_check": "We found no measured thermodynamic level or formation energy of this defect in an amorphous film, so those and their trends with composition are unchecked. In crystalline ZnO, each method makes the vacancy deep, with no stable +1 charge, as is observed. Its filled level's depth there was 32% (1.0 eV) less than its absorption peak's energy in HSE06, which misses our bar of 0.8 eV, and 9 to 11% less in DD-PBE0 and HISS. With no bar set, 53 neutral vacancies' filled levels in amorphous InGaZnO₄ were compared with the mean optical depths of states in two sorts of transistor, which were put down to vacancies only by comparison with DFT. On average HSE06's were 17 and 31% too shallow, DD-PBE0's 36 and 13% too deep, and HISS's within 15%. HSE06's gap of amorphous InGaZnO₄ is 21% under measured ones, and DD-PBE0's and HISS's are 8 to 9% over.", "cell": {"name": "cell 2", "atoms": "In36 Zn36 O90", "side_Å": 12.77, "film's_density_g/cm³": 6.32, "defects_per_cm³": "5e+20"}, "table_in_r²SCAN": {"columns": "the O that was taken out and its metals; after a plain relaxation, the O whose place is vacant, the furthest move of an atom in Å and the energy; and the energy of the lowest minimum that was found with the first O's place vacant. Energies are in eV, over the table's lowest.", "rows": ["72 In2Zn 72 0.8 1.53 1.47", "73 InZn3 73 1.3 1.80 1.80", "74 In3 74 1.0 1.32 1.32", "75 In3Zn 75 1.2 0.98 0.98", "76 In2Zn2 76 1.1 0.77 0.75", "77 In4 77 0.9 1.12 1.12", "78 In2Zn2 78 0.6 1.24 1.24", "79 In2Zn 79 0.7 2.00 2.00", "80 In2Zn2 135 1.5 1.60 1.92", "81 In2Zn2 81 0.6 0.81 0.69", "82 In3Zn 84 2.0 1.01 1.68", "83 In4 83 0.6 1.44 0.91", "84 In3Zn 84 0.8 0.99 0.86", "85 InZn3 85 0.8 0.44 0.44", "86 In3 86 0.9 1.69 1.69", "87 Zn4 87 1.3 0.08 0.08", "88 In2Zn2 88 0.9 1.63 1.40", "89 InZn3 144 2.0 0.35 1.39", "90 In2Zn2 90 1.2 1.44 1.22", "91 In3Zn 91 0.6 1.50 1.27", "92 InZn3 92 1.5 0.22 0.20", "93 InZn3 93 1.2 1.10 1.10", "94 In2Zn2 94 1.0 1.96 1.72", "95 In3Zn 95 0.7 1.57 1.57", "96 In4 96 0.3 1.19 1.08", "97 InZn2 97 1.3 1.95 1.15", "98 In3Zn 98 0.5 1.11 0.99", "99 In4 144 1.8 0.75 2.02", "100 In2Zn2 100 0.7 1.35 1.24", "101 In2Zn2 101 1.1 1.27 1.27", "102 InZn3 102 0.8 0.96 0.94", "103 In2Zn2 103 0.4 1.47 1.12", "104 In3Zn 104 0.9 1.35 1.30", "105 In2Zn2 105 0.9 0.81 0.81", "106 In2Zn2 85 1.7 0.69 none", "107 In2Zn 107 0.9 1.52 1.52", "108 In3 107 2.0 1.57 1.64", "109 InZn2 109 0.8 1.30 1.25", "110 In3Zn 110 0.5 1.06 1.04", "111 In2Zn2 111 0.9 2.01 2.01", "112 InZn3 113 2.1 1.28 2.01", "113 In3Zn 113 0.7 0.89 0.60", "114 In3Zn 114 1.2 1.36 1.29", "115 In4 115 0.4 2.41 2.41", "116 In2Zn2 116 0.8 1.89 1.83", "117 In2Zn2 117 0.8 0.98 0.93", "118 In2Zn2 118 0.9 2.13 2.13", "119 InZn3 119 0.9 0.85 0.68", "120 In2Zn2 120 0.6 2.32 2.24", "121 In2Zn2 121 1.1 0.55 0.55", "122 InZn2 122 0.8 1.09 1.04", "123 In3Zn 123 0.6 0.81 0.81", "124 In4 124 0.5 2.08 2.08", "125 In3Zn 125 0.7 0.98 0.93", "126 In2Zn 126 1.4 1.38 1.06", "127 In2Zn2 127 0.5 1.51 1.48", "128 In2Zn2 128 0.8 2.02 2.02", "129 In3 129 0.3 1.65 1.51", "130 InZn3 130 0.8 1.67 1.40", "131 In2Zn2 87 1.8 0.08 none", "132 In3Zn 132 0.8 1.12 1.12", "133 InZn3 133 0.9 2.04 1.07", "134 InZn3 134 1.3 0.00 0.00", "135 In4 140 1.6 1.00 1.00", "136 InZn3 141 2.0 1.71 none", "137 InZn3 137 1.0 1.11 1.01", "138 InZn3 138 0.8 1.40 1.32", "139 InZn3 139 0.7 1.49 1.49", "140 In3Zn 140 0.9 1.21 1.00", "141 In2Zn2 141 1.4 1.33 1.25", "142 In4 142 0.8 1.53 1.53", "143 InZn3 125 2.4 0.98 2.89", "144 In3Zn 144 0.7 0.55 0.26", "145 InZn2 145 0.8 1.40 1.40", "146 InZn3 146 1.0 1.31 1.25", "147 InZn2 147 0.9 1.90 1.90", "148 In3Zn 148 0.8 1.31 1.31", "149 InZn3 149 0.7 0.96 0.96", "150 In3Zn 150 0.8 1.23 1.10", "151 In2Zn2 151 0.7 1.81 1.81", "152 In3Zn 152 0.5 2.27 2.19", "153 In2Zn 153 0.7 1.79 1.79", "154 In2Zn2 154 1.1 1.14 1.14", "155 In3 155 1.0 1.05 1.05", "156 In3Zn 156 0.9 0.79 0.79", "157 InZn3 157 1.3 1.52 0.99", "158 In2Zn2 121 2.7 0.55 none", "159 InZn3 159 1.2 1.78 1.77", "160 In2Zn2 156 2.6 0.79 1.38", "161 In4 121 2.7 0.55 none"], "after_a_plain_relaxation": {"mean_eV": 1.27, "standard_deviation_eV": 0.52, "mean_by_metals_eV": {"InZn3": "1.15 at 20 sites", "In3Zn": "1.16 at 19 sites", "In2Zn2": "1.31 at 26 sites", "In4": "1.34 at 9 sites", "In3": "1.46 at 5 sites", "InZn2": "1.53 at 5 sites", "In2Zn": "1.64 at 5 sites"}}}, "cell's_gap_eV": {"r²SCAN": 0.89, "HSE06": 2.0, "DD-PBE0": 2.66, "HISS": 2.88, "HSE06, relaxed": 2.04}, "lowest_at_charge_+2": [{"site": "O 134 (InZn3)", "its_metals_in_the_perfect_film_(and_how_many_O_each_has)": "Zn at 1.92 Å (4 O), Zn at 1.96 Å (4 O), Zn at 1.98 Å (4 O), In at 2.35 Å (6 O)", "film's_change": {"furthest_move": "O by 1.31 Å", "move_over_0.5_Å": "5 O and 3 Zn", "bonds_broken": "2 In–O and 4 Zn–O", "bonds_made": "3 Zn–O"}, "atoms_within_3.5_Å_xyz": "O -1.22 -0.68 -1.17; Zn -0.22 1.10 -1.79; Zn 0.01 -2.09 -0.95; Zn -0.05 -0.51 2.48; In -2.45 0.48 0.40; O 0.63 1.23 2.31; O 1.56 1.88 -1.17; O -1.85 -0.90 1.84; O -1.88 1.83 -1.13; O 3.16 -0.99 0.11; Zn 3.16 0.70 -0.87; O 1.01 -2.16 2.36", "formation_energy_eV": {"r²SCAN": 1.45, "HSE06": 1.52, "DD-PBE0": 2.12, "HISS": 2.39, "HSE06, relaxed": 1.61}}, {"site": "O 134 (InZn3)", "its_metals_in_the_perfect_film_(and_how_many_O_each_has)": "Zn at 1.92 Å (4 O), Zn at 1.96 Å (4 O), Zn at 1.98 Å (4 O), In at 2.35 Å (6 O)", "film's_change": {"furthest_move": "O by 1.31 Å", "move_over_0.5_Å": "5 O and 3 Zn", "bonds_broken": "2 In–O and 3 Zn–O", "bonds_made": "3 Zn–O"}, "atoms_within_3.5_Å_xyz": "O -1.22 -0.70 -1.17; Zn -0.23 1.08 -1.79; Zn 0.03 -2.09 -0.99; Zn -0.05 -0.52 2.47; In -2.48 0.48 0.40; O 0.62 1.22 2.29; O 1.55 1.85 -1.17; O -1.86 -0.91 1.83; O -1.90 1.81 -1.13; O 3.17 -1.01 0.12; Zn 3.16 0.67 -0.88; O 1.00 -2.18 2.34", "formation_energy_eV": {"r²SCAN": 1.45, "HSE06": 1.54, "DD-PBE0": 2.14, "HISS": 2.45, "HSE06, relaxed": 1.61}, "notes": ["Converging it again in HSE06 moved an atom by 0.4 Å, to the same structure as another site, so the two count once in relaxed HSE06."]}, {"site": "O 134 (InZn3)", "its_metals_in_the_perfect_film_(and_how_many_O_each_has)": "Zn at 1.92 Å (4 O), Zn at 1.96 Å (4 O), Zn at 1.98 Å (4 O), In at 2.35 Å (6 O)", "film's_change": {"furthest_move": "O by 1.30 Å", "move_over_0.5_Å": "5 O, 4 Zn and 1 In", "bonds_broken": "3 In–O and 4 Zn–O", "bonds_made": "1 In–O and 4 Zn–O"}, "atoms_within_3.5_Å_xyz": "O -1.22 -0.66 -1.15; Zn -0.22 1.10 -1.74; Zn 0.05 -2.03 -0.97; Zn -0.05 -0.48 2.46; In -2.53 0.58 0.46; O 0.59 1.28 2.26; O 1.57 1.87 -1.14; O -1.86 -0.85 1.84; O -1.87 1.87 -1.07; O 1.02 -2.12 2.34; O 3.19 -1.00 0.12; Zn 3.18 0.70 -0.86; O -0.64 -3.41 0.22", "formation_energy_eV": {"r²SCAN": 1.46, "HSE06": 1.58, "DD-PBE0": 2.18, "HISS": 2.56, "HSE06, relaxed": 1.67}}], "lowest_at_charge_0,_from_210_starts": [{"site": "O 108 (In3)", "trapped_electrons": {"in_a_bond_whose_level_is_mixed_with_r²SCAN's_highest_valence_state,_or_lies_under_it": "In with 4 O (and gains 0.50 e), In with 3 O (and gains 0.59 e)", "closest_of_those_metals": "In–In at 2.82 Å, against 3.46 in the perfect film"}, "film's_change": {"furthest_move": "In by 0.42 Å", "bonds_broken": "1 Zn–O"}, "atoms_within_3.5_Å_xyz": "In 0.11 0.18 1.77; In -1.57 0.96 -0.36; In 1.58 -1.38 -1.69; O -2.00 -1.09 -1.46; O 1.93 0.76 -1.79; O 2.14 1.09 1.61; O 2.58 -1.44 0.15; Zn 2.30 1.92 -0.21; O -0.70 2.35 -1.79; O -1.60 -2.40 1.36; Zn 0.38 1.26 -3.06; O 0.25 -0.76 -3.28; O 0.59 -1.49 3.01; O 0.43 -3.17 -1.33", "formation_energy_eV": {"r²SCAN": 2.31, "HSE06": 2.0, "DD-PBE0": 2.01, "HISS": 2.25, "HSE06, relaxed": 2.01}}, {"site": "O 143 (InZn3)", "trapped_electrons": {"of_the_highest_filled_level": "In with 4 O has 21% (and gains 0.74 e), Zn with 3 O has 14% (and gains 0.31 e)", "closest_of_those_metals": "In–Zn at 2.67 Å, against 3.47 in the perfect film"}, "film's_change": {"furthest_move": "Zn by 0.59 Å", "move_over_0.5_Å": "2 Zn and 1 O", "bonds_made": "1 Zn–O"}, "atoms_within_3.5_Å_xyz": "Zn -1.35 0.71 0.21; In 0.34 -0.25 -1.62; Zn -0.02 -1.69 1.44; O -1.85 -1.05 1.05; O 2.47 0.23 -0.87; Zn 1.96 1.80 0.25; O -0.90 2.02 1.63; O 1.92 -2.03 1.28; O -0.19 -0.61 3.08; O 2.21 1.12 2.05; O 0.77 3.09 -0.55; O 1.32 -2.29 -1.95; O -2.98 1.51 -0.58; In 0.44 1.41 3.08", "formation_energy_eV": {"r²SCAN": 2.49, "HSE06": 2.27, "DD-PBE0": 2.28, "HISS": 2.64, "HSE06, relaxed": 2.28}}], "level_(+2/0)_from_the_conduction_edge_eV": {"r²SCAN": 0.43, "HSE06": 0.24, "DD-PBE0": -0.06, "HISS": -0.07, "HSE06, relaxed": 0.2}, "methods_agree_on_its_sign": false, "notes": ["The defect was undone at 48 minima of charge +2, and gains of up to 0.12 eV were added back at 1 of all 449."], "run_times": ["rough r²SCAN relaxations of a search, in our DFT code, 108 runs (161 atoms): 164 to 1,133 s each on 4 vCPUs (AMD EPYC, Intel Xeon).", "relaxations with a learned potential, and not DFT, 2 runs (161 atoms): 50 to 53 s each on one shared H100.", "anneals by molecular dynamics, and relaxations with a learned potential, and not DFT, 2 runs (161 atoms): 185 to 261 s each on one shared H100.", "r²SCAN single points at the search's sites, with the search for lower states, in our DFT code, 6 runs (161 atoms): 1,997 to 9,887 s each on 8 vCPUs (AMD EPYC, Intel Xeon).", "r²SCAN relaxation and single point, in our DFT code, 11 runs (161 to 162 atoms): 144 to 456 s each on 8 vCPUs (AMD EPYC, Intel Xeon).", "single points in HSE06, DD-PBE0, HISS, with the search for lower states, in our DFT code, 21 runs (161 atoms): 39 to 70 s each on one H100.", "HSE06 relaxation and single point, in our DFT code, 10 runs (161 atoms): 20 to 28 s each on one H100.", "single points in HSE06, DD-PBE0, HISS, with the search for lower states, in our DFT code (162 atoms): 70 s on one H200.", "HSE06 relaxation and single point, in our DFT code (162 atoms): 29 s on one H200.", "rough r²SCAN relaxations of a search, in our DFT code (162 atoms): 50 s on 8 vCPUs (AMD EPYC).", "single points in r²SCAN, HSE06, DD-PBE0, HISS, with the search for lower states, in our DFT code (162 atoms): 122 s on one H200.", "single points in HSE06, with the search for lower states, in our DFT code (162 atoms): 38 s on one H200.", "the whole cell's rough r²SCAN force constants, by finite differences, in our DFT code, 19 runs (161 atoms): 118 to 187 s each on one H100.", "r²SCAN saddle search and single point, in our DFT code, 11 runs (161 atoms): 201 to 1,100 s each on 8 vCPUs (AMD EPYC, Intel Xeon).", "HSE06 saddle search and single point, in our DFT code, 10 runs (161 atoms): 26 to 61 s each on one H100.", "the molecule O₂ in each method, in our DFT code (2 atoms): 44 s on one H200."]}